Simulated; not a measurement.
{"molecule": "TiPhCl3", "what": "The cross section and rate for the ionisation of trichloro(phenyl)titanium by electrons, with its polarisability, in the gas", "formula": "C6H5Cl3Ti", "ligands": {"Ph": "phenyl"}, "about": "Each species is calculated as one molecule in vacuum, in its lowest form found. Molecules are chosen to fill series, and some have never been made.", "series": ["The ions of MPhCl3, in the gas", "The ions of TiCl3X, in the gas"], "method": {"structure": "The lowest form found of the neutral, a singlet, from starts that the learned potential OrbMol-v2 proposed. It was relaxed in ωB97X-D3(BJ), in PySCF.", "cross_section": "The binary-encounter-Bethe (BEB) model of Kim and Rudd (Phys. Rev. A 50, 3954), a formula with no fitted constant, on the binding and kinetic energies of Hartree–Fock orbitals from PySCF 2.15.1. Those are in def2-TZVP. The level with the largest share (99%) of the orbital that ωB97X-D3(BJ)'s ion lacks is moved to ωB97M-V's vertical ionisation energy, as is any that lies above that, and the others keep Hartree–Fock's energies, which are often too deep. The rates depend strongly on those levels, so they're rougher than the peak. It's the total over all the ions that a collision gives, but leaves out excitation followed by autoionisation. Orbitals of like energies are listed together. Atoms beyond Ne have that basis uncontracted, and SBKJC core potentials, after Huo and Kim (Chem. Phys. Lett. 319, 576). Ionisation from those cores is left out.", "on_G₀W₀'s_levels": "The same sum, on ωB97X-D3(BJ)'s orbitals in that basis, with their binding energies from PySCF's G₀W₀ (density-fitted, by analytic continuation), and with no level moved. Each estimates a band of the photoelectron spectrum, without spin–orbit coupling, though beyond about 20 eV a real band often breaks up into satellites. Levels that DFT puts deeper than 40 eV only keep DFT's energies, and are marked so. A level's make-up is Löwdin's, in the free atoms' orbitals.", "dipole_and_polarisability": "ωB97M-V without its VV10 term, in PySCF, with all electrons in x2c-TZVPPall and diffuse functions. The polarisability is the electronic part alone, from the dipole in small static fields."}, "checks_against_measurements": ["On 1 measured peak cross section of a transition metal's compound, BEB on Hartree–Fock's levels is off by 0.30 Å² (2.0%), but that is too few to judge. BEB on G₀W₀'s levels is off by 9.7%.", "The rates, and the cross sections away from the peak, aren't checked.", "On 23 measured first photoelectron bands of transition metals' compounds (mostly closed shells), G₀W₀ is off by a mean of 0.25 eV (2.6%) and at most 0.7 eV, which passes the limit of 5% that was set beforehand. Their deeper levels aren't checked.", "On 16 measured polarisabilities (of hydrides, halides, three metallocenes and OsO4), ωB97M-V is off by a mean of 0.31 Å³ (3.6%), which passes the limit of 6% that was set beforehand, as do its trends. It had no case like this one, so this counts as unchecked."], "vertical_ionisation_energy_eV": {"ωB97M-V": 9.49, "PBE0-D3(BJ)": 9.41, "r²SCAN-D4": 9.31, "B2GP-PLYP-D3(BJ)": 9.53}, "Hartree–Fock_orbitals_[binding_eV,kinetic_eV,electrons]": [[9.8, 28.2, 4, "moved to the ionisation energy"], [12.2, 48.0, 2], [12.4, 24.0, 2], [12.9, 23.9, 4], [13.6, 23.8, 6], [14.0, 37.0, 2], [14.3, 31.2, 4], [14.4, 24.8, 2], [14.8, 27.4, 2], [15.6, 35.1, 2], [16.6, 32.1, 2], [17.5, 39.2, 2], [17.6, 34.8, 2], [19.6, 26.4, 2], [22.8, 39.4, 4], [28.1, 42.5, 4], [29.5, 16.1, 6], [31.8, 39.2, 2], [54.0, 66.4, 6], [84.5, 37.7, 2], [306.4, 435.9, 12]], "BEB_cross_section_Å²": {"10 eV": 0.163, "12 eV": 0.828, "15 eV": 2.95, "20 eV": 8.34, "30 eV": 15.9, "50 eV": 22.3, "70 eV": 23.7, "100 eV": 23.0, "200 eV": 18.3, "500 eV": 10.7, "1000 eV": 6.48}, "its_peak": {"eV": 74, "Å²": 23.7}, "BEB_rate_coefficient_for_Maxwellian_electrons_m³_per_s": {"kT = 2 eV": {"value": 5.2e-16, "with_the_methods'_highest_and_lowest_ionisation_energies": [5.1e-16, 5.6e-16]}, "kT = 3 eV": {"value": 4.3e-15, "with_the_methods'_highest_and_lowest_ionisation_energies": [4.3e-15, 4.6e-15]}, "kT = 5 eV": {"value": 3e-14, "with_the_methods'_highest_and_lowest_ionisation_energies": [2.9e-14, 3e-14]}, "kT = 10 eV": {"value": 1.6e-13, "with_the_methods'_highest_and_lowest_ionisation_energies": [1.6e-13, 1.6e-13]}}, "on_G₀W₀'s_levels": {"G₀W₀_levels_[binding_eV,kinetic_eV,electrons,make-up]": [[9.7, 30.3, 4, "93% C 2p"], [10.6, 51.3, 2, "60% C 2p"], [11.5, 24.4, 2, "100% Cl 3p"], [12.0, 24.7, 4, "90% Cl 3p"], [12.5, 25.5, 4, "85% Cl 3p"], [12.6, 33.9, 2, "48% C 2p, 28% Cl 3p"], [12.7, 28.7, 2, "62% Cl 3p"], [13.0, 35.0, 4, "78% Cl 3p"], [13.1, 25.3, 2, "89% C 2p"], [13.4, 29.6, 2, "80% Cl 3p"], [14.0, 35.2, 2, "66% C 2p, 20% H 1s"], [15.0, 32.9, 2, "72% C 2p, 25% H 1s"], [15.6, 37.6, 4, "68% C 2p"], [17.6, 26.9, 2, "61% C 2p, 26% H 1s"], [19.6, 40.7, 2, "54% C 2p, 30% C 2s"], [20.1, 39.4, 2, "51% C 2p, 30% C 2s"], [23.8, 43.4, 4, "60% C 2s, 28% C 2p"], [24.5, 16.4, 6, "90% Cl 3s"], [26.7, 39.8, 2, "72% C 2s"], [46.3, 65.2, 6, "98% Ti 3p", "DFT's"], [71.6, 37.0, 2, "97% Ti 3s", "DFT's"], [280.3, 435.4, 12, "99% C 1s", "DFT's"]], "BEB_cross_section_Å²": {"10 eV": 0.095, "12 eV": 0.881, "15 eV": 4.28, "20 eV": 10.6, "30 eV": 19.3, "50 eV": 26.1, "70 eV": 27.3, "100 eV": 26.4, "200 eV": 20.7, "500 eV": 12.0, "1000 eV": 7.26}, "its_peak": {"eV": 71, "Å²": 27.3}, "BEB_rate_coefficient_for_Maxwellian_electrons_m³_per_s": {"kT = 2 eV": 6.5e-16, "kT = 3 eV": 5.6e-15, "kT = 5 eV": 3.7e-14, "kT = 10 eV": 1.9e-13}, "agreement": "Its first level, at 9.65 eV, is 2% above ωB97M-V's vertical ionisation energy. Its peak is 15% above that on Hartree–Fock's levels, and its rate at kT = 3 eV is 29% above theirs."}, "in_ωB97M-V": {"dipole_moment_D": 2.91, "mean_polarisability_Å³": 22.9}, "atoms_in_ωB97X-D3(BJ)_Å": "Ti 0.000 0.000 0.000; C 2.434 1.232 0.985; C 3.533 1.463 1.812; C 3.727 0.669 2.946; C 2.826 -0.353 3.256; C 1.725 -0.588 2.431; C 1.523 0.205 1.289; H 2.291 1.860 0.098; H 4.240 2.262 1.573; H 4.589 0.850 3.595; H 2.983 -0.971 4.144; H 1.023 -1.390 2.678; Cl -1.212 -1.649 0.736; Cl -1.066 1.897 0.016; Cl 0.897 -0.422 -1.937", "run_times": ["ωB97X-D3(BJ) relaxations of a neutral species, with its vibrations, and its single points in four functionals and with spin–orbit coupling, and its ions at that structure, its Hartree–Fock orbitals and its dipole in small fields, in PySCF (15 atoms): 1,401 s on 8 vCPUs (AMD EPYC).", "ωB97X-D3(BJ) single points of a neutral and its cation, with the neutral's Hartree–Fock orbitals and G0W0 levels, in PySCF (15 atoms): 208 s on 8 vCPUs (AMD EPYC)."]}